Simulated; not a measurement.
{"formula": "PdS2", "space_group": "Pbca", "property": "relaxed structure and ground state", "method": {"name": "rev-vdW-DF2", "program": "VASP 6.6.1", "in_general": "The crystal is relaxed with density functional theory in VASP, a plane-wave PAW code, using rev-vdW-DF2, a nonlocal van der Waals functional, with spin. DFT starts from a learned potential's guess (PET-MAD or PET-OMat) where that lies near the starting structure, and from the starting structure too where the guess goes far. A few collinear magnetic orders are tried wherever a moment survives, and the relaxation keeps the starting symmetry unless such an order lowers it. All this is at 0 K, for perfectly ordered crystals, without zero-point energy, spin–orbit coupling or a Hubbard U. VASP gives the energies, forces and stresses, and our own optimiser moves the atoms and the cell, with the stress corrected for the finite cutoff."}, "structure": {"cell": {"a": 5.504, "b": 5.586, "c": 7.486}, "sites": [["Pd", "4a", 0, 0, 0], ["S", "8c", 0.1052, 0.1107, 0.4156]], "relaxed_in": "rev-vdW-DF2", "starting_structure": "a measured one from the Crystallography Open Database", "before_relaxation": {"space_group": "Pbca", "cell": {"a": 5.46, "b": 5.541, "c": 7.531}, "sites": [["Pd", "4a", 0, 0, 0], ["S", "8c", 0.107, 0.112, 0.425]]}}, "values": {"volume_Å3_per_atom": 19.18, "density_g_per_cm3": 4.92, "formation_energy_eV_per_atom": -0.317, "band_gap_eV": 0.0, "magnetic_order": "none"}, "measured": ["Measured at an unlisted temperature: a = 5.460 Å, b = 5.541 Å and c = 7.531 Å (Grønvold and Røst, Acta Crystallographica 10, 329, 1957; COD 2310589). The relaxed volume is 1.0% larger. In the measured cell, the relaxed fractional coordinates put every atom within 0.08 Å of its measured place."], "notes_on_the_results": {"notes": ["Relaxed PdS₂: space group Pbca, 12 atoms in the primitive cell, 19.18 Å³ per atom, 4.92 g/cm³", "Neighbours: Pd has 6 S (2 at 2.34, 2 at 2.35 and 2 at 3.22 Å) [PdS₄ square, angles 87 to 93°; 4 more S at 3.45 to 3.52 Å]. S has 1 S at 2.11 Å and 3 Pd (1 at 2.34, 1 at 2.35 and 1 at 3.22 Å). The shortest Pd–Pd distance is 3.92 Å.", "The strongest bonds, judged by their lengths, form layers, and the shortest contact between those is Pd–S at 3.22 Å.", "Formation energy: −0.317 eV per atom, from fcc Pd (space group Fm-3m, ferromagnetic in rev-vdW-DF2, unlike the real metal) and orthorhombic S₈ (space group Fddd).", "Magnetism: no moments. No lower state came from starting with parallel spins.", "Band gap (rev-vdW-DF2): none, as the valence and conduction bands overlap, by at least 0.07 eV. The density of states at the Fermi level, averaged over about 0.1 eV, is 0.07 per eV per atom."]}, "run_times": {"this_calculation": ["VASP, rev-vdW-DF2 single point, 3 runs (12 atoms, light settings): from 56 s (24 k-points, spin-polarised) to 2.1 min (96 k-points, spin-polarised) on 16 vCPUs, summing to 4.2 min.", "The learned potential PET-OMat, finite-difference Hessian to precondition DFT's relaxation, 3 runs (12 atoms): 10 to 13 s each on 4 vCPUs (AMD EPYC), summing to 33 s.", "VASP, rev-vdW-DF2 relaxation, 3 runs (12 atoms): from 3.2 min (96 k-points, 3 steps) to 6.0 min (200 k-points, 3 steps) on 16 vCPUs, summing to 13 min.", "VASP, rev-vdW-DF2 single point with band energies (12 atoms, 200 k-points, bands at 450 k-points): 8.9 min on 16 vCPUs (AMD EPYC).", "Together these used 7.0 vCPU-hours."]}}